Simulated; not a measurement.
{"formula": "Na2CdPuSe4", "space_group": "P2/m", "property": "effective masses", "method": {"name": "r²SCAN+rVV10 without spin–orbit coupling or phonons, as the bare bands' conductivity masses, averaged over each edge's carriers at 300 K", "program": "The DFT code and BoltzTraP2 26.3.1", "known_error": "We have no test on magnets or on bands as narrow as its electrons', whose masses depend strongly on the functional, and whose real carriers often hop as small polarons."}, "notes": ["A carrier's mass is the harmonic mean over directions.", "The distance to the next band is the least at one k-point, among the states within 0.1 eV of the edge.", "The moments are held in their order, which a real crystal may have lost at 300 K. Another order, even of nearly the same energy, can halve or double a heavy mass.", "In reality an actinide's 5f bands are much changed by spin–orbit coupling and by correlation, which are left out, so the figures for any edge that is made of them are only a rough guide.", "The remaining notes are on the crystal's structure and ground state.", "A partly filled 5f shell has several states in r²SCAN, and a calculation can end in one that is up to 0.1 eV per atom above the lowest, with another gap and another ranking of the magnetic orders.", "r²SCAN puts the filled 5f levels of plutonium too high and the empty ones too low, so the real gap may be much wider than r²SCAN's.", "r²SCAN+rVV10 can choose the wrong magnetic order, or give one to a crystal that really has none."], "caution": "Some of these results are doubtful; see the notes after them.", "structure": {"cell": {"a": 6.961, "b": 4.124, "c": 7.3, "beta": 109.34}, "sites": [["Na", "1a", 0, 0, 0], ["Na", "1e", 0.5, 0.5, 0], ["Cd", "1f", 0, 0.5, 0.5], ["Pu", "1g", 0.5, 0, 0.5], ["Se", "2m", 0.2447, 0, 0.7276], ["Se", "2n", 0.2608, 0.5, 0.2639]], "relaxed_in": "r²SCAN+rVV10", "starting_structure": "a calculated one from the Alexandria database"}, "values": {"electron_mass_mₑ": 8.1, "electron_masses_by_direction_mₑ": {"at 10° from c": 5.0, "along b": 8.3, "at 10° from the normal to the bc plane": 20}, "electron_density_of_states_mass_mₑ": 8.5, "effective_density_of_conduction_states_at_300_K_per_cm3": 6.2e+20, "distance_to_the_next_conduction_band_of_its_spin_eV": 0.0, "hole_mass_mₑ": 1.1, "hole_masses_by_direction_mₑ": {"at 9° from [101]": 0.57, "at 6° from [10−1]": 1.7, "along b": 2.2}, "hole_density_of_states_mass_mₑ": 1.5, "effective_density_of_valence_states_at_300_K_per_cm3": 4.5e+19, "distance_to_the_next_valence_band_of_its_spin_eV": 0.06}, "ground_state": {"method": "r²SCAN+rVV10", "program": "dft", "energy_above_hull_meV_per_atom": 27, "magnetic_order": "antiferromagnetic"}, "notes_on_the_results": {"notes": ["The gap of these bands, 0.55 eV, is well under HSE06's, 1.03, so their edges may be other states than the real ones, or have other shapes.", "The magnetic cell is twice as large as the crystal's primitive cell. That folds the bands, so the next band can be the same one, brought from another wavevector.", "The remaining notes are on the crystal's structure and ground state.", "The ground state's moments on plutonium are the spins alone, without the orbital moments that spin–orbit coupling brings. The real moments on plutonium, and their order, may be quite different, or they may vanish."]}, "run_times": {"this_property": ["r²SCAN+rVV10 single point with band energies, 7 runs (16 atoms, 120 k-points, spin-polarised): from 76 s (bands at 7 k-points) to 3.7 min (bands at 320 k-points) on 16 vCPUs (Intel Xeon), summing to 19 min.", "BoltzTraP2, band interpolation and Boltzmann transport (16 atoms, 18 bands, 553 irreducible k-points): 25 s on 4 vCPUs (AMD EPYC).", "Together these used 5.0 vCPU-hours."]}}